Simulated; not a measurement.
{"property": "capture of carriers at a defect's level", "host": "α-Al₂O₃", "formula": "Al2O3", "space_group": "R-3c", "defect": "Ta on a site of Al", "symbol": "Ta_Al", "level": "(0/-1)", "series": ["Capture at the levels of Ta_Al in α-Al₂O₃", "Capture at the (0/-1) level of Ta_Al in α-Al₂O₃, alone and with a neighbouring defect", "Capture at the (0/-1) level of defects on a site of Al in α-Al₂O₃", "Capture at the (0/-1) level of Ta on a cation's site, in several hosts"], "method": "Every value is calculated by DFT, and not measured, in our plane-wave PAW DFT code. Each is under its method's name: the screened hybrid HSE06; DD-r²SCAN, which is r²SCAN with a share of 1/ε∞ = 0.322 of unscreened exact exchange; the middle-range hybrid HISS; or plain r²SCAN, whose gap is too narrow. The cell has 190 sites, on r²SCAN's lattice, with one mean-value k-point and smooth cutoffs centred on 510 eV (HSE06 and HISS) and 540 eV (DD-r²SCAN and r²SCAN). Each charge's start came from a search of many sites, shapes and spins in r²SCAN and HSE06. HSE06 relaxed those starts. To find two states that a downhill path joins, one charge's structure is then given the other charge and relaxed. Each method relaxed both states at those spins, and followed each along the line through the minima, with closed shells kept unpolarised. Lower electronic states were searched for at both minima's structures, and not at the other points. The points take a looser SCF tolerance than the default, which moved a test's energy by under 0.2 meV. Where the carrier leaves its orbital on the defect, the difference of the two curves is extended as a straight line. Levels have Kumagai and Oba's correction (Phys. Rev. B 89, 195205), and count from that method's own band edges. The ions beyond the cell are added, as a second vibration that a point charge displaces, to the relaxation energies, Huang–Rhys factors, light, barriers and cross-sections. Cross-sections follow Alkauskas, Yan and Van de Walle (Phys. Rev. B 90, 075202), on each method's anharmonic curves. All take HSE06's electron–phonon coupling with the bands within 26 meV of the edge, uncorrected for the cell's charge, and a point charge's Sommerfeld factor at HSE06's harmonic mean mass. That analysis is by our own code. There is no spin–orbit coupling, dispersion term, vibrational entropy or narrowing of the gap by vibrations.", "lab_check": {"result": "This kind missed most of the marks that were set before it was compared with measurements. Only its levels passed. The figures are HSE06's, mostly for Si, Ge and GaN, and no gate oxide or silicon nitride was checked.", "levels": "Passed in HSE06 and DD-r²SCAN, and missed in the other two. 55 of 57 were found, and missed by 0.13 eV on average (10% of the gap), and by up to 0.67. DD-r²SCAN's missed by 0.13, HISS's by 0.18 and r²SCAN's by 0.28. Differences within a host missed by 0.14 eV, which is 90% of their mean size, though those over 0.2 eV had the right sign in 93% of pairs. The only three in oxides (Ga₂O₃ and ZnO) were all about 0.4 eV too shallow (34 to 71% of their depth). HSE06's gaps of GaN and AlN are 8% too narrow, and the other hybrids' 5 to 16% too wide. Oxides' gaps may be further off.", "relaxation_energies": "Missed. 20 were too large by 0.17 eV on average (53% of the measured mean), as an offset and not a factor, and the other hybrids' were larger still. In GaN about 0.07 eV of that comes from how the measured ones are defined. Changes within a host were good to 28%, and those over 0.1 eV had the right sign in 96% of pairs. Ten phonon energies were 37% too low, largely as they leave out the ions beyond the cell.", "light": "Missed. All 16 energies were too low, by 0.45 eV on average (17%; DD-r²SCAN's missed by 12% and HISS's by 11%) and by up to 1.3 in ZnO, though changes over 0.2 eV within a host all had the right sign. Ten widths in GaN were within 11% on average, but their order was unreliable.", "cross_sections": "Missed badly. 30 of 44 got a value. The 16 that release under three times their relaxation energy were off by a median factor of 10, and by up to 10⁵. The other 14 were off by a median factor of about 6,000, and by up to 10¹⁰ or more, nearly all too low, as were all 7 at attractive centres.", "barriers": "Missed. The cross-sections' own had a value for only 11, which missed by 0.02 eV on average, or as much as their size. Of the 16 classical barriers on the curves, 8 were under 0.1 eV, and the rest were 0.12 to 2.3 eV. So a high barrier or a small cross-section here doesn't show that the real capture is slow."}, "known_error": "A random sample, of 69 levels of 25 defects, was repeated in HSE06 in a cell about twice as large, at one k-point. In gaps over 2 eV the levels moved by 0.3% of the gap on average, the relaxation energies by 1.5% of their mean and the barriers by 5% of theirs. In narrower gaps those were 1.3%, 7% and 27%, the last mostly in a few cases. Cross-sections typically moved under twofold, but at worst by over 10⁵ (in Ge). By the later, fuller set of those repeats, about one in nine distances between the minima, and one in seven Huang–Rhys factors, moved by 10% or more. Searching 26 crossings in all coordinates changed their barriers by about 20% of their mean, and lowered 5 by over 0.1 eV. In a small cell, VASP's HSE06 repeated 172 sums of the two relaxation energies to 0.3% of their mean in the wider gaps, and to 0.5% in the narrower. In one more it ended in another electronic state, and was 55% higher. A barrier that rests on an extended curve is rough. Searching 47 defects again, with three times the random moves, found a state that was over 0.1 eV lower at 5 of their 154 stable charges (3%), all in oxides.", "definitions": "Q is the mass-weighted distance along the straight line from the higher charge's minimum (x = 0) to the lower's (x = 1). A charge's relaxation energy is its energy at the other's structure above its own minimum. Its phonon energy is from the cell's curvature along Q about that minimum, and its Huang–Rhys factor counts the phonons in its relaxation. A barrier on the curves is the least classical energy at which the two states meet, with the carrier at its band's edge. Tunnelling or a crossing off the line can make a real activation energy far lower, and a repulsive centre's field adds to it. Marcus's is (released − λ)²/4λ, for the mean relaxation energy λ, where the two are within twofold. A capture is inverted if it releases more than the final charge's relaxation energy. Light's energies are vertical ones, between the level and that band's edge. They're given where they lie in the gap and both charges keep the carrier on the defect, and don't show that it glows. A width is at half height, for a Gaussian. It takes one vibration along the line for all those in the cell, and so is narrower than they would give wherever soft and stiff ones both take part. A cross-section is for direct capture by many phonons alone, into one final structure, and is the coefficient over √(3kT/m), with the density-of-states mass. It leaves out capture through excited or hydrogen-like states, other vibrations, Auger capture and light, so a real one can be far larger. The carrier is taken to be in its band, though many oxides trap holes by themselves. A host's atom between the sites, with an empty site beside it, has sometimes just swung aside by about 1 Å, with its bonds whole. A small v is a vacancy.", "band_gap_eV": {"HSE06": 8.11, "DD-r²SCAN": 10.15, "HISS": 9.45, "r²SCAN": 7.15}, "level_above_valence_band_eV": {"HSE06": 6.75, "DD-r²SCAN": 7.81, "HISS": 7.48, "r²SCAN": 5.97}, "distance_between_the_minima_u½Å": {"HSE06": 1.07, "DD-r²SCAN": 1.02, "HISS": 1.06, "r²SCAN": 1.02}, "longest_move_of_an_atom_Å": {"HSE06": 0.08, "DD-r²SCAN": 0.07, "HISS": 0.08, "r²SCAN": 0.07}, "part_of_each_relaxation_energy_from_ions_beyond_the_cell_eV": 0.39, "states": [{"charge": 0, "net_spin_μB": 2, "structure_in_HSE06": "One Ta lies on a 6-fold site of Al, with 6 O at 2.02 to 2.13 Å.", "relaxation_energy_eV": {"HSE06": 1.1, "DD-r²SCAN": 1.15, "HISS": 1.15, "r²SCAN": 1.09}, "phonon_energy_meV": {"HSE06": 73, "DD-r²SCAN": 78, "HISS": 76, "r²SCAN": 75}, "Huang_Rhys_factor": {"HSE06": 13.0, "DD-r²SCAN": 13.0, "HISS": 14.0, "r²SCAN": 13.0}}, {"charge": -1, "net_spin_μB": 3, "structure_in_HSE06": "One Ta lies on a 6-fold site of Al, with 6 O at 2.11 to 2.16 Å and 1 Al at 2.69 Å.", "relaxation_energy_eV": {"HSE06": 1.1, "DD-r²SCAN": 1.11, "HISS": 1.15, "r²SCAN": 1.05}, "phonon_energy_meV": {"HSE06": 72, "DD-r²SCAN": 75, "HISS": 74, "r²SCAN": 73}, "Huang_Rhys_factor": {"HSE06": 14.0, "DD-r²SCAN": 13.0, "HISS": 14.0, "r²SCAN": 13.0}}], "electron_capture": {"reaction": "Ta_Al(0) + e⁻ → Ta_Al(-1)", "centre": "neutral", "energy_released_eV": {"HSE06": 1.37, "DD-r²SCAN": 2.34, "HISS": 1.97, "r²SCAN": 1.18}, "barrier_on_the_curves_eV": {"HSE06": 0.02, "r²SCAN": 0.0}, "Marcus's_barrier_eV": {"HSE06": 0.02, "DD-r²SCAN": 0.32, "HISS": 0.15, "r²SCAN": 0.0}, "emitted_light_eV": {"HSE06": 0.27, "DD-r²SCAN": 1.23, "HISS": 0.82, "r²SCAN": 0.14}, "its_width_at_0_K_eV": {"DD-r²SCAN": 0.73}, "absorbed_light_that_frees_the_carrier_eV": {"HSE06": 2.47, "DD-r²SCAN": 3.49, "HISS": 3.11, "r²SCAN": 2.27}, "direct_multiphonon_cross_section_at_300_K_cm²": {"HSE06": 1.7e-15, "DD-r²SCAN": 1e-17, "HISS": 1.9e-16, "r²SCAN": 1.9e-15}, "its_range_among_the_hybrids_in_decades": 2.2, "in_HSE06": {"coupling_eV_per_u½Å": 0.042, "coupling_taken_at": "Ta_Al(-1)", "Sommerfeld_factor_at_300_K": 1.0, "coefficient_at_300_K_cm³_per_s": 3.1e-08, "cross_section_cm²": {"150 K": 2.3e-15, "450 K": 1.4e-15}, "its_activation_energy_near_300_K_eV": -0.01}}, "hole_capture": {"reaction": "Ta_Al(-1) + h⁺ → Ta_Al(0)", "centre": "attractive", "energy_released_eV": {"HSE06": 6.75, "DD-r²SCAN": 7.81, "HISS": 7.48, "r²SCAN": 5.97}, "barrier_rests_on_an_extended_curve_in": "HSE06, DD-r²SCAN, HISS and r²SCAN", "barrier_on_the_curves_eV": {"HSE06": "over 2.5", "DD-r²SCAN": "over 2.5", "HISS": "over 2.5", "r²SCAN": "over 2.5"}, "Marcus's_barrier_eV": {"HSE06": "over 2.5", "DD-r²SCAN": "over 2.5", "HISS": "over 2.5", "r²SCAN": "over 2.5"}, "emitted_light_eV": {"HSE06": 5.65, "DD-r²SCAN": 6.66, "HISS": 6.33, "r²SCAN": 4.88}, "its_width_at_0_K_eV": {"HSE06": 0.71, "DD-r²SCAN": 0.75, "HISS": 0.74, "r²SCAN": 0.73}, "absorbed_light_that_frees_the_carrier_eV": {"HSE06": 7.85, "DD-r²SCAN": 8.92, "HISS": 8.62, "r²SCAN": 7.01}, "doubts_on_the_cross_section": "In HSE06 the capture releases over three times its relaxation energy, where one vibration gives far too little, and other routes usually take over. An attractive centre often captures much faster through its hydrogen-like states.", "direct_multiphonon_cross_section_at_300_K_cm²": {"HSE06": "under 1e-24", "DD-r²SCAN": "under 1e-24", "HISS": "under 1e-24", "r²SCAN": "under 1e-24"}, "in_HSE06": {"coupling_eV_per_u½Å": 0.04, "coupling_taken_at": "Ta_Al(0)", "Sommerfeld_factor_at_300_K": 15.0}}, "agreement_between_methods": {"the_level_lies": {"in the gap's upper half": "HSE06, DD-r²SCAN, HISS and r²SCAN"}, "the_lower_barrier_on_the_curves_is": {"the electron's": "HSE06, DD-r²SCAN, HISS and r²SCAN"}, "the_electron's_capture_is": {"inverted": "HSE06, DD-r²SCAN, HISS and r²SCAN"}, "the_hole's_capture_is": {"inverted": "HSE06, DD-r²SCAN, HISS and r²SCAN"}, "range_of_λ_among_the_hybrids_as_percent_of_its_mean": 4}, "atoms_in_HSE06": {"orbital_that_takes_the_carrier": "By Löwdin's projections at x = 0.5 and one k-point, which can make like atoms differ, it has 82% on Ta1 (mostly d), and 0% on the half of the atoms that is furthest from the defect.", "bonds_and_near_distances_that_change_most_Å_from_0_to_-1": ["O1–Ta1 2.022 → 2.109", "O2–Ta1 2.030 → 2.108", "O4–Ta1 2.100 → 2.162", "Al1–O1 1.985 → 1.924", "Al3–O1 1.889 → 1.840", "O2–Al2 1.971 → 1.924"], "columns": "atom | place at x = 0, in Å from the defect's middle | move to x = 1, in Å | moments at x = 0 and 1, in μB | Bader charges likewise", "nearest_atoms": ["Ta1 | 0.00 0.00 0.00 | -0.02 -0.01 0.02 | 1.42 2.06 | 2.11 1.55", "O1 | 1.00 1.54 -0.84 | 0.06 0.03 -0.01 | 0.06 0.09 | -1.64 -1.69", "O2 | 0.79 -1.67 -0.84 | 0.03 -0.07 -0.02 | 0.06 0.09 | -1.64 -1.69", "O3 | -1.89 0.12 -0.86 | -0.04 0.01 0.01 | 0.09 0.09 | -1.66 -1.69", "O4 | -0.81 1.28 1.46 | -0.03 0.05 0.05 | 0.03 0.07 | -1.64 -1.68", "O5 | -0.75 -1.34 1.45 | -0.02 -0.06 0.05 | 0.04 0.07 | -1.65 -1.68", "O6 | 1.53 0.02 1.48 | 0.03 0.00 0.02 | 0.05 0.07 | -1.65 -1.68", "Al1 | 2.41 1.39 0.55 | -0.03 -0.01 -0.02 | 0.03 0.04 | 2.59 2.59", "Al2 | -0.01 -2.82 0.55 | 0.00 0.04 -0.01 | 0.02 0.04 | 2.59 2.59", "Al3 | 2.38 1.40 -2.12 | 0.00 0.00 0.00 | 0.01 0.02 | 2.59 2.59"]}, "curves_in_HSE06": {"columns": "x | Q in u½Å | the cell's energy in eV above its own minimum, of Ta_Al(0) | of Ta_Al(-1). Brackets mark a point that the curve leaves out, as one charge's electrons are changing their state there or before it, and a dash one that wasn't obtained.", "points": ["-1.84 | -1.96 | 2.605 | –", "-1.36 | -1.45 | 1.404 | –", "-0.90 | -0.96 | 0.605 | (2.386)", "-0.44 | -0.47 | 0.144 | 1.467", "0.00 | 0.00 | 0.000 | 0.706", "0.25 | 0.27 | 0.045 | 0.396", "0.50 | 0.53 | 0.180 | 0.176", "0.75 | 0.80 | 0.400 | 0.044", "1.00 | 1.07 | 0.704 | 0.000", "1.45 | 1.55 | 1.452 | 0.139", "1.93 | 2.06 | (2.546) | 0.598", "2.43 | 2.59 | – | 1.397", "2.95 | 3.16 | – | 2.596"]}, "host_crystal": {"primitive_cell_Å": ["-4.7596 0.0000 0.0000", "2.3798 -4.1219 0.0000", "-2.3798 1.3740 4.3321"], "supercell_matrix": [[-2, -3, -1], [0, 2, -1], [3, 0, -1]], "nearest_image_Å": 12.7, "means_over_directions_in_r²SCAN": {"optical_permittivity": 3.1, "static_permittivity": 10.1, "mean_longitudinal_optical_phonon_meV": 108}, "masses_of_one_band_and_valley_in_HSE06": {"electron": {"density_of_states": 0.38, "harmonic_mean": 0.38}, "hole": {"density_of_states": 2.1, "harmonic_mean": 0.9}}}, "run_times": ["HSE06 relaxation and search for lower electronic states in our DFT code, 3 runs (190 atoms): 23 to 78 s each on one H100.", "HSE06 in our DFT code: both charges' relaxations, the points of both curves, and the searches for lower electronic states (190 atoms): 239 s on one H100.", "HSE06 relaxation of the perfect supercell, and band edges in the primitive cell, in our DFT code (190 atoms): 22 s on one H200.", "HSE06 electron–phonon couplings with the band edges in our DFT code (190 atoms): 153 s on one H100.", "DD-r²SCAN in our DFT code: both charges' relaxations, the points of both curves, and the searches for lower electronic states (190 atoms): 300 s on one H100.", "DD-r²SCAN relaxation of the perfect supercell, and band edges in the primitive cell, in our DFT code (190 atoms): 14 s on one H200.", "HISS in our DFT code: both charges' relaxations, the points of both curves, and the searches for lower electronic states (190 atoms): 321 s on one H100.", "HISS relaxation of the perfect supercell, and band edges in the primitive cell, in our DFT code (190 atoms): 28 s on one H200.", "r²SCAN in our DFT code: both charges' relaxations, the points of both curves, and the searches for lower electronic states (190 atoms): 1,010 s on 32 vCPUs (AMD EPYC 9755).", "r²SCAN relaxation of the perfect supercell, and band edges in the primitive cell, in our DFT code (190 atoms): 12 s on 32 vCPUs (AMD EPYC)."]}